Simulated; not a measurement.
{"material": "amorphous Al₄₄B₃₁Ca₁₇Si₈ oxide", "nominal_atomic_percent": {"Al": 17.92, "B": 12.63, "Ca": 6.92, "O": 59.27, "Si": 3.26}, "how_its_cells_were_made": "The learned potential PET-MAD-S 1.6 cooled 6 melts of about 100 atoms (starting temperature 3300 to 3900 K) at 91 to 110 K/ps, with its pressure corrected to DFT's, to 45% of their starting temperature, and then to 300 K in a few ps. VASP, in r²SCAN+rVV10 without spin, then relaxed each glass's atoms and volume at 0 K. Springs kept the hot anions from pairing. So fast a quench leaves more disorder than a real glass has, and the composition may really crystallise or unmix.", "cell": "Number 1 of 6. One cell's values scatter about the glass's.", "atoms_in_the_cell": {"Al": 18, "B": 12, "Ca": 7, "O": 58, "Si": 3}, "structure": {"method": "A learned potential's quench, last relaxed in r²SCAN+rVV10 by our DFT code.", "cubic_cell_side_angstrom": 10.595, "positions_angstrom": {"Al": [[6.0, 7.87, 2.3], [7.71, 5.62, 4.4], [7.54, 3.42, 6.6], [10.51, 3.0, 8.16], [7.68, 5.33, 1.54], [5.06, 2.33, 8.55], [3.32, 6.4, 7.9], [4.1, 1.25, 4.27], [8.03, 10.28, 2.75], [0.08, 8.74, 2.59], [10.35, 6.45, 0.8], [10.25, 1.37, 0.54], [4.27, 0.01, 1.35], [9.22, 0.59, 6.95], [6.32, 3.33, 0.27], [8.39, 2.31, 2.42], [6.98, 0.84, 5.01], [4.26, 6.94, 4.94]], "B": [[5.19, 4.15, 4.69], [1.62, 10.1, 0.71], [0.61, 2.81, 2.68], [0.83, 7.4, 9.09], [3.67, 8.98, 3.52], [1.93, 0.38, 5.56], [5.68, 10.35, 9.54], [10.35, 10.34, 4.58], [10.16, 4.49, 5.77], [2.58, 3.59, 8.2], [7.13, 9.43, 7.92], [8.49, 2.81, 9.33]], "Ca": [[2.74, 7.08, 1.48], [0.53, 8.24, 6.5], [2.44, 3.77, 5.3], [4.28, 9.73, 6.6], [8.71, 9.06, 10.28], [1.97, 0.76, 8.67], [3.07, 3.11, 1.42]], "O": [[1.98, 10.15, 6.66], [5.37, 0.7, 5.41], [8.71, 3.43, 8.11], [3.21, 7.67, 3.72], [7.36, 3.53, 1.75], [7.97, 7.12, 5.33], [8.78, 0.86, 1.36], [9.76, 10.08, 3.33], [4.58, 3.01, 4.37], [0.29, 3.68, 6.56], [6.33, 5.11, 0.18], [8.08, 1.68, 6.11], [10.55, 1.28, 7.77], [0.37, 5.36, 5.0], [10.27, 8.04, 8.75], [6.07, 3.19, 7.45], [2.81, 4.75, 7.52], [9.72, 2.53, 9.92], [1.65, 3.4, 3.28], [4.35, 5.25, 4.76], [6.58, 8.87, 6.79], [5.67, 7.94, 4.45], [1.01, 0.2, 4.51], [0.89, 2.16, 1.45], [9.05, 5.55, 3.23], [5.09, 0.48, 8.52], [6.56, 4.3, 4.96], [7.28, 8.99, 1.91], [8.79, 4.55, 5.72], [3.88, 7.38, 6.55], [3.37, 2.49, 8.0], [4.05, 1.29, 2.48], [3.72, 5.17, 0.88], [7.33, 2.4, 9.81], [7.49, 9.75, 4.55], [0.78, 5.97, 2.22], [0.14, 7.69, 4.01], [1.56, 9.28, 1.8], [9.8, 8.04, 1.31], [1.84, 7.36, 8.15], [5.12, 7.31, 0.88], [1.09, 6.8, 10.31], [8.96, 5.56, 0.42], [2.71, 1.49, 5.43], [5.59, 0.0, 0.25], [4.46, 9.14, 2.38], [4.48, 6.3, 9.16], [6.76, 6.25, 2.8], [9.77, 10.03, 5.76], [0.5, 10.51, 10.57], [6.48, 9.25, 9.13], [9.89, 2.8, 3.11], [7.39, 1.27, 3.37], [3.49, 9.97, 4.38], [1.45, 3.34, 8.96], [4.8, 2.77, 10.29], [8.28, 10.13, 8.0], [2.84, 10.5, 0.24]], "Si": [[10.54, 6.11, 3.6], [7.02, 8.38, 5.27], [4.9, 5.92, 0.06]]}}, "density": {"method": "The volume that VASP's r²SCAN+rVV10 gave after the learned potential's quench.", "known_error": "It was 4% from the measured density (root mean square) in 45 oxide glasses and dense films.", "g_per_cm3": 2.66}, "thermal_conductivity": {"method": "Calculated by the harmonic theory of Allen and Feldman, in r²SCAN+rVV10 without spin, by our plane-wave PAW DFT code. That relaxed the cell's atoms again at its volume, to 0.003 eV/Å, and found its force constants by perturbation theory, at 500 eV and Γ. They were interpolated to 4×4×4 wavevectors, with the long-ranged forces of the Born charges. A mode's diffusivity sums its couplings to the others by the heat flux, and we gave that sum's delta function a Gaussian's standard deviation of 1.5 meV, which is four spacings of the lower half of the modes. The modes have Bose–Einstein statistics, and the structure is frozen at every temperature. Anharmonicity, the long free paths of sound waves, any electrons' heat and a film's interfaces are left out.", "known_error": "It usually reads low, and it failed its check on films. For about 55 bulk oxide glasses at room temperature, it gave a median 0.8 of the measured value, and 0.65 to 1.1 for eight in ten. About a quarter of those were measured as diffusivities, which we multiplied by our own heat capacities. For 19 oxide and nitride films the median was 0.8 too, but that range was 0.5 to 1.6, and it predicted the changes between one laboratory's films no better than assuming none. In–Zn and In–Ga–Zn oxides read 0.45 to 0.75, and no oxide of Hf or Zr could be checked. Other temperatures are nearly unchecked, and the cold values can be much lower still, as Si₃N₄'s was at 100 K.", "at_300_k_w_per_m_k": 0.871, "along_x_y_and_z_at_300_k_w_per_m_k": [0.862, 0.903, 0.849], "by_temperature_w_per_m_k": {"100 K": 0.444, "150 K": 0.616, "200 K": 0.732, "250 K": 0.813, "300 K": 0.871, "400 K": 0.948, "500 K": 0.995, "600 K": 1.03}}, "dielectric_response": {"method": "Perturbation theory in r²SCAN+rVV10 by our DFT code, on a shifted 2×2×2 mesh, with the ions' part from the harmonic modes at Γ. One soft mode can dominate that part in a cell.", "known_error": "These weren't themselves checked against measurements. In 356 oxide cells both constants were a median 2% above those of a method in VASP, whose static constant erred by about 25% against measured oxides. That one was 1.6 to 1.8 times too high for five of nine films with much La or Zr, and only 0.4 to 0.6 of the four highest measured constants, those of Nb₂O₅, SrTa₂O₆, LaLuO₃ and a bismuth borate.", "electronic_dielectric_constant": 2.58, "static_dielectric_constant": 7.24, "mean_born_charges_e": {"Al": 2.69, "B": 2.11, "Ca": 2.37, "O": -1.72, "Si": 3.1}}, "run_times": ["r²SCAN+rVV10 relaxation, perturbation theory with a field and Allen–Feldman sums in our DFT code (98 atoms): 351 s on 16 vCPUs (AMD EPYC)."]}